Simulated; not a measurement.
{"step": "MoNF4* → MoF4* + N*", "face": "β-Mo₂N(001)", "about": "Part of a network of reactions for the thermal atomic layer deposition of Mo2N on itself. The slab was cut from the crystal at rev-vdW-DF2's lattice (a = 4.244, c = 7.987 Å), and is 10.3 Å thick, with its lowest 67% of atoms held and Mo and N outermost. In rev-vdW-DF2 it had the lowest surface energy of 12 endings with the film's own formula, of 8 low-index faces that aren't polar, each in its smallest cell. In rev-vdW-DF2's tests of this slab with Cl, CO and an adatom, a finer k-mesh than the energies' moved an energy of adsorption by up to 0.03 eV (1.3%), a wider cell (where the site was the same) by 0.01 eV (0.4%), and more held layers by 0.01 eV (0.6%), where the percentages are of those energies' mean size. In rev-vdW-DF2 3.5% of the bulk crystal's phonon modes are imaginary, down to 125i cm⁻¹, so it may distort, though this slab didn't. By that functional's static energies this ending would take up more N wherever the film is stable, so a lone fragment here binds to a face that would probably be partly covered. Vibrations are taken on a rigid slab, so by the reduced mass the stretch of a bond to one of its N, other than H's, can be a quarter or more too low. The film is taken to be this form of the crystal, though it may grow in another, or be amorphous.", "method": "Plane-wave PAW DFT in our DFT code. rev-vdW-DF2 made the structures and vibrations, from starts that learned potentials proposed, and r²SCAN+rVV10, optB88-vdW and RPBE are single points on those structures. optB88-vdW is close kin to rev-vdW-DF2, so their agreement shows little, and RPBE has no dispersion, so it binds large fragments too weakly. A star marks what is adsorbed. Each fragment is alone in its cell on a clean face, where a film that grows is crowded and rough. Energies are electronic, with no zero-point energy unless they say so. The slab is Mo72N36, with its lowest 72 atoms held, in a cell of 1.08 nm² by 27.5 Å, with a dipole correction. Its k-mesh is 2×2 shifted for structures and 3×3 shifted for energies, which are extrapolated from a Gaussian smearing of 0.2 eV. Each energy had a search for lower electronic states. rev-vdW-DF2's also tested for a magnet, and the other methods have spin only where it found one. Wavenumbers are with the slab held still, so by the reduced mass the stretch of a bond to one of its atoms is too low, by up to about half where that atom is much the lighter. Reactants and products are each at their lowest found, and apart, from runs that aren't among those timed here. Atoms count as bonded within 1.22 times the sum of their covalent radii plus 0.1 Å, and hollows of different stacking aren't told apart.", "search": "The learned potential PET-MAD began 18 scans and 40 guesses with the bonds half made, and refined the lowest, which it also tried at 24 other places. Another learned potential climbed from 32 copies of the lowest tops. DFT tried 3 of the lowest paths, and a lower one may exist. Moves between sites and conformers are taken to be faster than the step. One calculator jumped between all these structures, which is the likely cause of any warning on its trajectory's energy.", "known_errors": ["Against 15 barriers of small molecules on Ru, Rh, Ir and NiAl, derived from measurements (three are those of functionals that match molecular beams, one of them RPBE), the mean absolute error was 0.41 eV (46% of the mean size) in rev-vdW-DF2, 0.50 (55%) in r²SCAN+rVV10, 0.35 (39%) in optB88-vdW and 0.16 (18%) in RPBE. On average rev-vdW-DF2 put the 7 from the gas 0.56 eV (77%) too low, the 5 splittings on the surface 0.29 eV (31%) too low and the 3 recombinations 0.28 eV (22%) too high. In rev-vdW-DF2, 29 differences between them of over 0.2 eV (0.87 on average) were 58% off, and 86% had the right sign. So rev-vdW-DF2 missed our pass mark (0.2 eV and 25%, with differences under 50% off and 85% right in sign). RPBE met it. Trends between faces are barely tested. No measured case had a halogen, a precursor or a large ligand, or was on Mo or a silicide.", "In all 26 whole reactions that were checked against tabulated enthalpies (of metal halides, carbonyls and RuO₄), all four methods put the way from the gaseous precursor to the film too far uphill, by a mean 1.6 to 1.9 eV a molecule (47% to 57% of the mean size). Their spread doesn't show this error, and how it's shared among the steps is unknown.", "A random 162 steps were searched again on PET-MAD alone, about three times as hard and from another seed. In rev-vdW-DF2 its top was over 0.1 eV lower (about 14% of a typical barrier) in 24, and that much higher in 11. Only 10 of the lower ones were converged saddles that lead to the products, and those were at most 0.5 eV lower.", "As a test of the program alone, VASP made r²SCAN+rVV10 single points on the same structures for 1099 steps of smaller fragments without spin. Its barriers differed from our DFT code's by a mean 0.004 eV (0.6% of their mean size), and by at most 0.03."], "outcome": "The top is a saddle that was converged on DFT's forces, with a negative curvature along its mode. DFT relaxations from its two sides gave the structures before and after it. Those could stop at 0.05 eV/Å, so either may be a shelf and no true minimum.", "top_above_the_reactants_eV": {"rev-vdW-DF2": 1.52, "r²SCAN+rVV10": 1.46, "optB88-vdW": 1.52, "RPBE": 1.8, "range": "0.34 eV, 22% of their mean size (0.06 eV without RPBE)"}, "reaction_energy_eV": {"rev-vdW-DF2": -0.37, "r²SCAN+rVV10": -0.52, "optB88-vdW": -0.35, "RPBE": -0.04, "range": "0.48 eV, 150% of their mean size (0.17 eV without RPBE)", "signs": "agree"}, "rates": {"about": "By transition-state theory, at kT/h over the highest in free energy of the top and the two sides, with no tunnelling, diffusion or count of equivalent paths. Where two fragments meet, a constant is per site, and is to be multiplied by both coverages. The adsorbate's atoms vibrate harmonically on a rigid slab, with imaginary modes and those under 50 cm⁻¹ raised to that, which understates the entropy of what is loosely bound.", "°C": [200, 300, 400], "forward": {"rev-vdW-DF2_zero_point_change_to_the_top_eV": -0.07, "rev-vdW-DF2_prefactor_over_the_top_at_300_°C_per_s": "2.1e+13", "log10_rate_constant_per_s": {"rev-vdW-DF2": [-2.2, 0.6, 2.5], "r²SCAN+rVV10": [-1.6, 1.0, 2.9], "optB88-vdW": [-2.3, 0.5, 2.5], "RPBE": [-5.3, -1.9, 0.4], "range": [3.7, 2.9, 2.5], "range_without_RPBE": [0.7, 0.5, 0.4]}}, "backward": {"rev-vdW-DF2_zero_point_change_to_the_top_eV": -0.04, "rev-vdW-DF2_prefactor_over_the_top_at_300_°C_per_s": "3.0e+13", "log10_rate_constant_per_s": {"rev-vdW-DF2": [-6.2, -2.7, -0.3], "r²SCAN+rVV10": [-7.3, -3.6, -1.0], "optB88-vdW": [-6.1, -2.7, -0.2], "RPBE": [-5.8, -2.4, 0.0], "range": [1.5, 1.2, 1.0], "range_without_RPBE": [1.2, 0.9, 0.8]}}}, "in_rev-vdW-DF2": {"apart": {"MoNF4*": "Mo to 4 Mo; F to 1 Mo (×3); N to 1 Mo", "MoF4*": "Mo to 4 Mo; F to 1 Mo (×4)", "N*": "N to 4 Mo"}, "along_the_path": {"before": {"eV_against_the_top_on_the_structures_mesh": -0.51, "parting_Mo1–N6_Å": 1.96, "bonded": "Mo to 4 Mo and 1 N; F to 1 Mo (×3); N to 3 Mo"}, "top": {"eV_against_the_top_on_the_structures_mesh": 0.0, "parting_Mo1–N6_Å": 2.69, "bonded": "Mo to 4 Mo and 1 N; F to 1 Mo (×3); N to 4 Mo"}, "after": {"eV_against_the_top_on_the_structures_mesh": -0.31, "parting_Mo1–N6_Å": 3.2, "bonded": "Mo to 4 Mo and 1 N; F to 1 Mo (×3); N to 5 Mo"}}, "at_the_top": {"bonds_to_the_slab_Å": {"Mo1–N(s)": [2.09], "Mo1–Mo(s)": [2.56, 2.72, 3.21, 3.35], "F3–Mo(s)": [2.15], "F4–Mo(s)": [2.13], "F5–Mo(s)": [2.1], "N6–Mo(s)": [2.08, 2.12, 2.21, 2.26]}, "own_bonds_Å": {"Mo1–F2": 1.88, "Mo1–F3": 2.06, "Mo1–F4": 2.03, "Mo1–F5": 2.16}, "bader_charge_e": -2.01, "bader_charges_e": {"Mo1": 1.83, "F2": -0.6, "F3": -0.67, "F4": -0.66, "F5": -0.7, "N6": -1.21}, "work_function_eV": {"clean": 4.15, "with_it": 5.12}, "d_band_centre_of_the_bonded_atoms_when_clean_eV": -0.3, "moment_of_the_cell_μB": 0.52, "largest_move_of_a_slab_atom_Å": 0.3, "wavenumbers_cm-1": "138i 61 93 112 127 160 192 212 238 278 302 310 345 383 399 434 491 630", "structure_Å": "Mo1 0.00 0.00 1.72; F2 0.63 -0.62 3.38; F3 -1.76 1.08 1.77; F4 1.02 1.74 1.96; F5 -1.51 -1.54 1.77; N6 2.45 -0.20 0.65; Mo(s) -2.00 1.41 -0.35; Mo(s) 1.06 -1.52 -0.27; N(s) -0.64 -0.20 -0.26; Mo(s) -2.08 -1.75 -0.23; Mo(s) 1.11 1.37 -0.14; Mo(s) 3.92 1.26 -0.27; Mo(s) 3.83 -1.48 -0.26"}}, "doubts": ["Some of these results are doubtful; see the notes after them."], "notes_on_the_results": {"doubts": ["MoF4* has a moment in r²SCAN+rVV10 that differs from rev-vdW-DF2's by over 2 μB, so that energy may include the slab's own magnetism.", "The top has a moment in r²SCAN+rVV10 that differs from rev-vdW-DF2's by over 2 μB, so that energy may include the slab's own magnetism."]}, "run_times": ["a search for a fragment's poses with the learned potential PET-MAD (114 atoms): 952 s on 16 vCPUs (AMD EPYC).", "a search for a step's saddles with the learned potential PET-MAD (114 atoms): 1,460 s on 16 vCPUs (AMD EPYC).", "rev-vdW-DF2 search for a saddle and its ends in our DFT code, with the learned potential PET-MAD choosing the steps (114 atoms): 7,819 s on 16 vCPUs (Intel Xeon).", "rev-vdW-DF2 relaxation of a slab in our DFT code (108 atoms): 56 s on 16 vCPUs (AMD EPYC).", "rev-vdW-DF2 single point on a slab in our DFT code, with a search for lower electronic states, 2 runs (108 atoms): 31 to 1,487 s each on 16 vCPUs (AMD EPYC, Intel Xeon).", "r²SCAN+rVV10 single point on a slab in our DFT code, with a search for lower electronic states (108 atoms): 227 s on 16 vCPUs (AMD EPYC).", "optB88-vdW single point on a slab in our DFT code, with a search for lower electronic states (108 atoms): 95 s on 16 vCPUs (Intel Xeon).", "RPBE single point on a slab in our DFT code, with a search for lower electronic states (108 atoms): 122 s on 16 vCPUs (Intel Xeon).", "searches for saddles and their ends with a learned potential, and not DFT (114 atoms): 26 s on one shared H100.", "rev-vdW-DF2 single point on a slab in our DFT code, with a search for lower electronic states (114 atoms): 760 s on 32 vCPUs (Intel Xeon).", "r²SCAN+rVV10 single point on a slab in our DFT code, with a search for lower electronic states (114 atoms): 1,619 s on 32 vCPUs (AMD EPYC).", "optB88-vdW single point on a slab in our DFT code, with a search for lower electronic states (114 atoms): 694 s on 32 vCPUs (Intel Xeon).", "RPBE single point on a slab in our DFT code, with a search for lower electronic states (114 atoms): 381 s on 32 vCPUs (Intel Xeon).", "rev-vdW-DF2 force constants of an adsorbate by finite differences in our DFT code (114 atoms): 1,217 s on 16 vCPUs (AMD EPYC)."]}